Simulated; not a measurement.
{"formula": "SrCaPd5As2", "space_group": "P4/mmm", "property": "orbital make-up of the electronic states", "method": {"name": "r²SCAN, with Löwdin's projections of the states", "program": "our DFT code", "known_error": "In our tests on 61 crystals, our DFT code and VASP agreed within 0.05 eV on a centre and 1 point on a share nine times in ten, but another choice of orbitals often changes a share by 10 to 60% of itself, and typically moves a centre by 0.1 eV, or by 0.3 for an early metal's d and 0.7 for a metal's p."}, "notes": ["Our DFT code projects the states on free atoms' orbitals, made orthogonal by Löwdin's method, and our own script averages over energy, so counts and shares are approximate.", "A shell's centre is the mean energy of the middle 80% of its filled states, over all its element's atoms, and its marks are the means around their 10% and 90% points. Its count includes its share of the bonds, so a formally empty shell has one too.", "Energies are from the Fermi level, and states are counted down to −12 eV, or −17 for As 4s and As 4p. A shell may have gaps between its marks, so its centre is a mean and needn't be a level. Weight in a distant band can pull a mark far out, and the centre too.", "Densities of states are of both spins, and are converged to about 5%, except beside narrow peaks and in dips. Those at the Fermi level are averaged over about 0.1 eV, so beside a steep edge they take in its tail.", "The rest of the states lies in shells that aren't named, such as most elements' outer s, or in no orbital, as between the atoms. Most metals' empty p shells aren't projected on, so their neighbours' counts and shares take in part of that weight.", "The empty d shells of Sr and Ca are projected on for the shares, and not for the counts.", "The d shells of Sr and Ca are wide enough to take in part of the neighbours' states, so their weight at the Fermi level can be too high."], "structure": {"cell": {"a": 4.432, "c": 8.645}, "sites": [["Sr", "1a", 0, 0, 0], ["Ca", "1b", 0, 0, 0.5], ["Pd", "1d", 0.5, 0.5, 0.5], ["Pd", "4i", 0, 0.5, 0.283], ["As", "2h", 0.5, 0.5, 0.1613]], "relaxed_in": "r²SCAN", "starting_structure": "a calculated one from the Alexandria database"}, "values": {"filled_shells": {"Pd 4d": {"electrons_per_atom": 9.4, "centre_eV": -2.9, "lower_mark_eV": -4.5, "upper_mark_eV": -1.5}, "As 4s": {"electrons_per_atom": 1.6, "centre_eV": -11.65, "lower_mark_eV": -12.7, "upper_mark_eV": -5.7}, "As 4p": {"electrons_per_atom": 3.8, "centre_eV": -3.86, "lower_mark_eV": -5.9, "upper_mark_eV": -0.6}}, "states_at_the_fermi_level_per_eV_per_atom": 0.38, "mean_states_per_eV_per_atom_in_ranges_from_the_fermi_level": {"−1.5 to 0 eV": 0.55, "−0.3 to 0 eV": 0.47, "0 to 0.3 eV": 0.3, "0 to 1.5 eV": 0.29}, "shares_at_the_fermi_level_percent": {"Pd 4d": 41, "As 4p": 28, "Sr 4d": 9, "Ca 3d": 3, "As 4s": 2, "the rest": 17}, "states_at_the_fermi_level_per_eV_per_atom_of_its_element": {"Sr 4d": 0.31, "Ca 3d": 0.12, "Pd 4d": 0.28, "As 4s": 0.035, "As 4p": 0.47}}, "ground_state": {"method": "r²SCAN", "program": "our DFT code", "energy_above_hull_meV_per_atom": 44, "magnetic_order": "none"}, "notes_on_the_results": {"notes": ["Within 1.5 eV of the Fermi level the density of states, per eV and atom and averaged over about 0.1 eV, is highest (1.25) at the lower end of that range. Within 1.5 eV of the Fermi level it is lowest (0.22) at +1.45 eV."]}, "run_times": {"this_property": ["Our DFT code, r²SCAN single point with density of states, 2 runs (9 atoms, 256 k-points, 1,800-point k-mesh for the density of states): 17 to 18 s each on 16 vCPUs (AMD EPYC).", "Of these, the runs added for the analysis of the shells (methods run: r²SCAN) used 4.5 vCPU-minutes.", "Of these, the runs added for the analysis of the Fermi level (methods run: r²SCAN) used 4.8 vCPU-minutes.", "A calculation may also rest on runs that weren't added for it."]}}